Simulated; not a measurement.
{"formula": "Sr2GaBiP", "space_group": "P2_1/m", "property": "Bader charges", "method": {"name": "r²SCAN+rVV10, with Bader's analysis of the density", "program": "our DFT code", "known_error": "In our tests on over 100 crystals, our DFT code's and VASP's mean charges of an element differed by 0.01 e in the median, and by about 0.3 e at most, in perchlorates, where our DFT code's match a calculation with all the electrons."}, "notes": ["A Bader charge is not an oxidation state: in a salt it's usually smaller, and in an alloy it also counts how the atoms share the space.", "Our own script averages the atoms' charges, and gives any maximum of the density on a bond between two like atoms of a non-metal or metalloid to those atoms.", "Electrons between the atoms, as in an electride, count as an atom's unless the density has a maximum there.", "The values leave out spin–orbit coupling."], "values": {"mean_charges_e": {"Sr": 1.41, "Ga": -0.14, "Bi": -1.05, "P": -1.63}, "mean_basin_volumes_Å3": {"Sr": 21.4, "Ga": 25.1, "Bi": 50.7, "P": 36.0}}, "structure": {"cell": {"a": 7.42, "b": 4.454, "c": 9.801, "beta": 107.38}, "sites": [["Sr", "2e", 0.2217, 0.25, 0.3912], ["Sr", "2e", 0.2311, 0.25, 0.9805], ["Ga", "2e", 0.5094, 0.25, 0.7805], ["Bi", "2e", 0.7141, 0.25, 0.3163], ["P", "2e", 0.8285, 0.25, 0.8188]], "relaxed_in": "r²SCAN+rVV10", "starting_structure": "a calculated one from the Alexandria database"}, "ground_state": {"method": "r²SCAN+rVV10", "program": "our DFT code", "energy_above_hull_meV_per_atom": 78, "magnetic_order": "none"}, "run_times": {"this_property": ["Our DFT code, r²SCAN+rVV10 single point with Bader charges (10 atoms, 280 k-points): 25 s on 16 vCPUs (AMD EPYC)."]}}